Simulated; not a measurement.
{"formula": "CuAlS2", "space_group": "P-4m2", "property": "surface energy and band edges", "of": {"face": "(1 1 2)", "termination": "CuAlS2, with CuAlS2 at 1.87 Å beneath it as cut"}, "method": {"name": "r²SCAN on a slab, with HSE06 for the band edges that are marked so", "program": "dft", "known_error": "In our tests on ten faces, ionisation energies were on average 0.4 eV off in HSE06 and 0.8 in r²SCAN, and up to 1.1 and 1.7 too low (MgO), and seven faces' affinities 0.3 and 0.4 eV off on average, and up to 0.9 and 1.2; the surface energy is untested."}, "notes": ["The band edges are the crystal's own, and leave out the face's states in the gap.", "The cut breaks 5.1 Al–S (2.27 Å) and 5.1 Cu–S (2.29 Å) bonds per nm², for the two new faces together.", "The slab is bare and stoichiometric. A learned potential (PET-OMat) chose its cut and starting positions, from which r²SCAN relaxed it, with its middle held. A reconstruction may have been missed.", "The remaining notes are on the crystal's structure and ground state.", "r²SCAN puts Cu's and Ag's filled d levels too high, so such a compound's gap is typically 0.6 to 1.1 eV too narrow, and can close."], "structure": {"cell": {"a": 3.709, "c": 5.326}, "sites": [["Cu", "1a", 0, 0, 0], ["Al", "1c", 0.5, 0.5, 0.5], ["S", "2g", 0, 0.5, 0.2529]], "relaxed_in": "r²SCAN", "starting_structure": "a calculated one from the Open Quantum Materials Database", "slab": {"atoms": 40, "thickness_A": 18.7, "surface_cell": {"a": 5.25, "b": 7.48, "gamma": 90.0}}}, "values": {"surface_energy_J_per_m2": 0.63, "ionisation_energy_eV": 5.47, "electron_affinity_eV": 3.52, "ionisation_energy_hse06_eV": 6.19, "electron_affinity_hse06_eV": 3.42, "gap_at_face_eV": 1.7, "empty_surface_states_below_conduction_bottom_eV": 0.26, "tensile_surface_stress_averaged_over_directions_N_per_m": 0.4, "outer_atoms_move_out_from_slab_middle_A": {"S": {"least": 0.01, "greatest": 0.33}, "Al": -0.58, "Cu": -0.5}}, "ground_state": {"method": "r²SCAN", "program": "dft", "energy_above_hull_meV_per_atom": 13, "magnetic_order": "none"}, "notes_on_the_results": {"notes": ["The remaining notes are on the crystal's structure and ground state.", "The crystal lies 13 meV per atom above another structure of this formula, a measured one (COD 9009930) in space group I-42d."]}, "run_times": {"this_property": ["The learned potential PET-OMat, first guess at the structure, which DFT may not use (4 atoms): 9 s on 4 vCPUs (AMD EPYC).", "The learned potential PET-OMat, screening and relaxations of candidate slabs, 2 runs (at most 128 atoms): 27 s (1 face) and 1.8 min (12 faces) on 16 vCPUs (AMD EPYC).", "r²SCAN relaxation in a fixed cell, 4 runs (cell with vacuum): from 11 s (24 atoms, 16 k-points, 4 steps) to 20 s (40 atoms, 12 k-points, 5 steps) on 16 vCPUs (AMD EPYC), summing to 58 s.", "r²SCAN single point, 7 runs: from 6 s (8 atoms, 80 k-points) to 30 s (28 atoms, 12 k-points, cell with vacuum) on 4 vCPUs (AMD EPYC), summing to 2.2 min.", "r²SCAN single point (40 atoms, 12 k-points, cell with vacuum): 18 s on 16 vCPUs (AMD EPYC).", "r²SCAN single point with band energies, 2 runs (cell with vacuum): 20 s (32 atoms, 16 k-points, bands at 17 k-points) and 47 s (40 atoms, 12 k-points, bands at 22 k-points) on 16 vCPUs (AMD EPYC).", "r²SCAN single point with band energies (4 atoms, 108 k-points, bands at 1 k-point): 5 s on 4 vCPUs (AMD EPYC).", "HSE06 single point with band energies (4 atoms, 108 k-points, bands at 1 k-point): 10 s on 16 vCPUs (AMD EPYC).", "HSE06 single point, 2 runs (cell with vacuum): 21 s (24 atoms, 9 k-points) and 40 s (28 atoms, 6 k-points) on 16 vCPUs (AMD EPYC).", "Together these used 1.7 vCPU-hours.", "These runs were for 2 cuts of its faces together."]}}